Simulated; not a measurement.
{"material": "amorphous Si₃₉B₃₂N₂₉ at 2.064 g/cm³", "family": "covalent amorphous films", "design": {"base": "B", "second": "Si", "second_percent": 39, "third": "N", "third_percent": 29, "fourth": null, "fourth_percent": 0, "packing": 76}, "nominal_atomic_percent": {"B": 32.0, "N": 29.0, "Si": 39.0}, "method": "One cell of this glass, which learned potentials quenched from the melt and DFT then relaxed. One cell's values scatter about the glass's. Springs hindered gas molecules from forming while it was hot, and where there is Si they also hinder any O from bonding to C or H. The density is an input. So fast a quench leaves far more dangling bonds than a real film has, and the composition may really crystallise or unmix. VASP then calculated the cells in r²SCAN+rVV10 at one k-point, without spin. A cell counts as relaxed if no force is over 0.15 eV/Å. A learned potential proposes how the ions follow a strain or a field, and directions in which it slides are pinned. That can leave one cell's modulus a fifth too high. The moduli are Voigt's averages, an upper bound. Neighbours are counted within 0.4 Å of the sum of their covalent radii but not across four-membered rings, and their means are over the atoms other than hydrogen. The mean bond length averages each kind of bond's median, and leaves out bonds to hydrogen. The formation energy is from the elements' crystals and molecules, whose runs had their own cutoff and k-meshes, with no correction. The electrons' responses are plain r²SCAN's. The spectrum is of independent electrons on a finer mesh, with the empty bands raised by HSE06's shift. The index is at 633 nm, from ε∞ in a finite field, with that spectrum's dispersion. A defect's absorption can pull a cell's index below √ε∞.", "check_against_measurements": {"summary": "Against measurements on deposited films, at their measured densities, this method's mean error, and its root-mean-square error in a change, were: Young's modulus 15% high and 31% (9 cases, and 4 with no value); index 31% high and 76% (10 cases, and 7 with no value); dielectric constant κ 4% low and 23% (13 cases, and 1 with no value). Over amorphous materials of all sorts, they were 1% high and 2% for 50 bond lengths, and 1% high and 13% for 53 coordination numbers. The index did no better than predicting no change. No formation energy or thermal conductivity was compared.", "properties": {"Young's modulus": {"bar": "missed, with an error in a change of 31%, against a bar of 22% and 143% for predicting no change", "least_change_taken_as_resolved": "37%"}, "dielectric constant κ": {"bar": "missed, with an error in a change of 23%, against a bar of 15% and 40% for predicting no change", "least_change_taken_as_resolved": "27%"}, "mean bond length": {"bar": "missed, with an error in a change of 2.7% among films, against a bar of 2% and 22% for predicting no change", "least_change_taken_as_resolved": "4%"}, "mean coordination number": {"bar": "missed, with an error in a change of 13% (15% among films), against a bar of 10% and 69% for predicting no change", "least_change_taken_as_resolved": "17%"}}, "failed": {"refractive index": "an error in a change of 76%, against a bar of 3.5% and 18% for predicting no change"}}, "caution": "Some of these results are doubtful; see the notes after them.", "atoms_in_the_cell": {"B": 33, "N": 29, "Si": 40}, "density_g_per_cm3": 2.064, "youngs_modulus_gpa": 107.238, "mean_coordination": 3.412, "mean_bond_length_angstrom": 1.897, "formation_energy_ev_per_atom": -0.263, "pressure_gpa": -2.846, "bulk_modulus_gpa": 72.79, "shear_modulus_gpa": 42.743, "hse06_gap_between_levels_at_gamma_ev": 0.425, "failures": ["It gave no response to a field. The electrons didn't reach self-consistency."], "structure_from_the_learned_potential": {"cubic_cell_side_angstrom": 11.492, "positions_angstrom": {"B": [[9.456, 2.937, 4.055], [10.467, 4.138, 3.38], [5.666, 8.732, 7.652], [5.391, 10.179, 0.89], [5.573, 10.269, 3.407], [9.799, 0.513, 10.869], [4.88, 2.37, 6.026], [3.513, 9.375, 2.309], [4.317, 2.534, 8.457], [6.259, 3.42, 4.77], [1.117, 5.468, 3.87], [10.361, 6.521, 8.864], [7.547, 11.319, 4.491], [8.345, 1.997, 3.152], [1.688, 5.211, 6.297], [8.575, 2.12, 7.365], [9.283, 11.466, 8.579], [0.254, 6.434, 7.858], [11.087, 9.563, 8.807], [3.348, 5.982, 4.865], [10.231, 9.636, 11.046], [5.443, 9.65, 9.987], [7.154, 0.096, 2.086], [10.843, 5.334, 5.602], [8.595, 1.646, 0.876], [4.251, 2.644, 0.858], [2.393, 7.384, 3.123], [3.988, 4.627, 6.71], [4.272, 2.533, 3.314], [2.877, 1.694, 2.591], [5.812, 10.573, 7.633], [11.192, 8.446, 10.301], [3.427, 8.924, 11.262]], "N": [[4.789, 3.21, 2.084], [6.479, 10.338, 4.564], [8.884, 0.747, 7.371], [10.338, 10.568, 8.453], [10.232, 7.32, 10.008], [3.382, 7.222, 4.157], [4.169, 8.967, 10.027], [7.641, 0.703, 3.325], [9.735, 1.812, 0.027], [6.031, 10.683, 2.099], [11.26, 4.997, 4.212], [5.025, 2.641, 4.573], [0.32, 5.532, 6.62], [2.72, 5.126, 7.298], [8.805, 9.291, 11.147], [8.159, 2.636, 1.842], [6.096, 10.243, 11.108], [2.079, 5.271, 4.904], [3.156, 1.732, 1.149], [1.56, 6.248, 2.71], [10.666, 11.005, 11.395], [2.258, 8.682, 2.528], [4.467, 5.431, 5.58], [4.057, 9.546, 0.962], [6.093, 9.693, 8.677], [4.265, 9.696, 3.49], [4.473, 3.311, 7.094], [7.869, 0.371, 0.877], [8.678, 0.192, 9.901]], "Si": [[7.669, 4.211, 1.324], [7.789, 10.726, 11.051], [8.807, 5.469, 5.998], [10.774, 4.631, 1.286], [2.089, 1.216, 11.333], [4.921, 0.823, 7.302], [2.538, 1.593, 8.939], [0.593, 11.276, 0.945], [5.829, 5.354, 4.41], [0.774, 9.075, 1.713], [4.876, 3.209, 10.399], [3.855, 8.063, 8.491], [10.688, 1.508, 4.639], [8.094, 3.233, 5.621], [8.619, 5.615, 8.28], [1.188, 5.99, 1.016], [6.122, 8.958, 5.7], [9.005, 6.165, 1.372], [7.404, 7.043, 4.909], [4.974, 5.569, 11.174], [2.612, 5.029, 10.747], [1.045, 0.907, 3.074], [7.124, 4.005, 10.549], [2.611, 0.094, 7.071], [5.552, 4.796, 2.05], [1.028, 0.071, 5.283], [3.93, 8.706, 4.912], [8.734, 7.541, 10.931], [10.563, 8.913, 3.377], [6.944, 6.324, 9.894], [8.857, 7.537, 3.196], [10.405, 3.266, 10.831], [0.402, 8.44, 7.277], [1.19, 3.081, 10.182], [2.261, 6.154, 8.65], [10.891, 9.783, 5.538], [1.466, 8.018, 11.228], [2.593, 9.249, 6.879], [8.815, 3.419, 8.992], [9.197, 11.464, 5.736]]}}, "structure_relaxed_by_dft": {"cubic_cell_side_angstrom": 11.492, "positions_angstrom": {"B": [[9.465, 2.999, 4.039], [10.45, 4.216, 3.334], [5.624, 8.732, 7.657], [5.4, 10.191, 0.902], [5.598, 10.262, 3.415], [9.795, 0.55, 10.845], [4.871, 2.372, 6.061], [3.512, 9.418, 2.33], [4.398, 2.546, 8.49], [6.275, 3.408, 4.732], [1.108, 5.504, 3.854], [10.321, 6.468, 8.873], [7.567, 11.301, 4.513], [8.362, 1.996, 3.18], [1.69, 5.235, 6.26], [8.566, 2.115, 7.353], [9.204, 11.453, 8.56], [0.213, 6.391, 7.871], [10.976, 9.506, 8.845], [3.355, 5.974, 4.831], [10.242, 9.671, 10.922], [5.422, 9.656, 10.006], [7.187, 0.083, 2.102], [10.825, 5.363, 5.58], [8.608, 1.648, 0.88], [4.359, 2.484, 0.887], [2.394, 7.418, 3.127], [3.998, 4.642, 6.699], [4.296, 2.482, 3.336], [2.915, 1.627, 2.603], [5.834, 10.609, 7.641], [11.193, 8.395, 10.242], [3.412, 8.946, 11.296]], "N": [[4.82, 3.133, 2.102], [6.511, 10.301, 4.568], [8.849, 0.72, 7.358], [10.209, 10.476, 8.457], [10.206, 7.294, 10.02], [3.393, 7.234, 4.147], [4.158, 8.942, 10.059], [7.672, 0.684, 3.345], [9.746, 1.828, 0.021], [6.057, 10.674, 2.108], [11.239, 5.065, 4.188], [5.023, 2.644, 4.606], [0.318, 5.563, 6.591], [2.724, 5.146, 7.275], [8.826, 9.305, 11.1], [8.196, 2.628, 1.867], [6.097, 10.253, 11.107], [2.085, 5.28, 4.872], [3.252, 1.569, 1.177], [1.55, 6.302, 2.701], [10.685, 11.027, 11.309], [2.25, 8.741, 2.57], [4.48, 5.424, 5.546], [4.057, 9.572, 0.978], [6.037, 9.715, 8.671], [4.273, 9.721, 3.509], [4.544, 3.341, 7.107], [7.903, 0.36, 0.892], [8.657, 0.229, 9.893]], "Si": [[7.702, 4.215, 1.344], [7.796, 10.735, 11.06], [8.802, 5.471, 5.991], [10.749, 4.694, 1.268], [2.181, 1.167, 11.323], [4.867, 0.793, 7.294], [2.592, 1.623, 8.965], [0.588, 11.298, 0.864], [5.82, 5.336, 4.331], [0.747, 9.147, 1.812], [5.05, 3.043, 10.428], [3.834, 8.057, 8.511], [10.635, 1.558, 4.637], [8.103, 3.23, 5.638], [8.584, 5.611, 8.268], [1.12, 6.071, 1.013], [6.135, 8.913, 5.69], [8.974, 6.209, 1.357], [7.4, 7.01, 4.867], [4.907, 5.357, 11.163], [2.522, 5.13, 10.768], [1.031, 0.874, 3.057], [7.229, 3.97, 10.562], [2.594, 0.093, 7.091], [5.557, 4.727, 2.016], [0.999, 0.145, 5.298], [3.943, 8.705, 4.91], [8.699, 7.545, 10.913], [10.522, 9.023, 3.408], [6.911, 6.283, 9.889], [8.887, 7.562, 3.182], [10.421, 3.291, 10.826], [0.368, 8.403, 7.281], [1.243, 3.085, 10.267], [2.218, 6.169, 8.635], [10.911, 9.841, 5.569], [1.4, 8.117, 11.303], [2.571, 9.258, 6.879], [8.87, 3.417, 8.966], [9.194, 11.472, 5.737]]}}, "notes_on_the_results": {"known_limit": "A later test found that the cells of amorphous Si₃₉B₃₂N₂₉ at 2.064 g/cm³ (a packing of 76) have partly unmixed. On average, Si is 66% of the atoms in a cell's richer half and 18% in the other, where a random mix would give about 47% and 31%. The means over the cells may therefore depend on their size, and needn't be a uniform film's. "}, "run_times": ["melt and quenches on learned NEPs in LAMMPS, and an anneal on PET-MAD-S 1.6, 6 runs (98 to 102 atoms): 3,045 to 7,547 s each on 4 vCPUs (AMD EPYC, Intel Xeon).", "r²SCAN+rVV10 relaxation in VASP, 4 runs (98 to 102 atoms): 478 to 817 s each on 16 vCPUs (AMD EPYC, Intel Xeon).", "r²SCAN response to a field in VASP, 2 runs (98 atoms): 759 to 1,414 s each on 16 vCPUs (AMD EPYC, Intel Xeon).", "r²SCAN response to a field in VASP (again, by damped steps, as the Born charges had missed their sum rule) (98 atoms): 3,736 s on 16 vCPUs (Intel Xeon).", "r²SCAN+rVV10 force constants in VASP (98 atoms): 773 s on 16 vCPUs (AMD EPYC).", "r²SCAN+rVV10 elastic constants in VASP, 4 runs (98 to 102 atoms): 794 to 1,336 s each on 16 vCPUs (AMD EPYC, Intel Xeon).", "HSE06 levels in VASP, 3 runs (98 to 102 atoms): 139 to 379 s each on 16 vCPUs (AMD EPYC, Intel Xeon).", "r²SCAN optical spectrum in VASP, 3 runs (98 to 102 atoms): 534 to 860 s each on 16 vCPUs (AMD EPYC).", "r²SCAN response to a field in VASP (again, by damped steps, as the Born charges had missed their sum rule), with no result: 7,665 s on 16 vCPUs (AMD EPYC).", "r²SCAN response to a field in VASP, with no result: 4,069 s on 16 vCPUs (Intel Xeon)."]}